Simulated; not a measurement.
{"property": "capture of carriers at a defect's level", "host": "4H-SiC", "formula": "SiC", "space_group": "P6_3mc", "defect": "S on a site of C next to an interstitial N", "symbol": "S_C–N_i", "level": "(+1/0)", "lies_on": "the hexagonal site of C", "method": "Every value is calculated by DFT, and not measured, in our plane-wave PAW DFT code. Each is under its method's name: the screened hybrid HSE06; DD-r²SCAN, which is r²SCAN with a share of 1/ε∞ = 0.151 of unscreened exact exchange; the middle-range hybrid HISS; or plain r²SCAN, whose gap is too narrow. The cell has 160 sites, on r²SCAN's lattice, with a shifted 2×2×2 k-mesh and smooth cutoffs centred on 480 eV (HSE06 and HISS) and 510 eV (DD-r²SCAN and r²SCAN). Each charge's start came from a search of many sites, shapes and spins in r²SCAN and HSE06, on an earlier build, or from further HSE06 relaxations that bettered it. HSE06 relaxed those starts. To find two states that a downhill path joins, one charge's structure is then given the other charge and relaxed. Each method relaxed both states at those spins, and followed each along the line through the minima, with closed shells kept unpolarised. Lower electronic states were searched for at both minima's structures, and not at the other points. The points take a looser SCF tolerance than the default, which moved a test's energy by under 0.2 meV. Where the carrier leaves its orbital on the defect, the difference of the two curves is extended as a straight line. Levels have Kumagai and Oba's correction (Phys. Rev. B 89, 195205), and count from that method's own band edges. The ions beyond the cell are added, as a second vibration that a point charge displaces, to the relaxation energies, Huang–Rhys factors, light, barriers and cross-sections. Cross-sections follow Alkauskas, Yan and Van de Walle (Phys. Rev. B 90, 075202), on each method's anharmonic curves. All take HSE06's electron–phonon coupling with the bands within 26 meV of the edge, uncorrected for the cell's charge, and a point charge's Sommerfeld factor at HSE06's harmonic mean mass. That analysis is by our own code. There is no spin–orbit coupling, dispersion term, vibrational entropy or narrowing of the gap by vibrations.", "lab_check": {"result": "This kind missed most of the marks that were set before it was compared with measurements. Only its levels passed. The figures are HSE06's, mostly for Si, Ge and GaN, and no gate oxide or silicon nitride was checked.", "levels": "Passed in HSE06 and DD-r²SCAN, and missed in the other two. 55 of 57 were found, and missed by 0.13 eV on average (10% of the gap), and by up to 0.67. DD-r²SCAN's missed by 0.13, HISS's by 0.18 and r²SCAN's by 0.28. Differences within a host missed by 0.14 eV, which is 90% of their mean size, though those over 0.2 eV had the right sign in 93% of pairs. The only three in oxides (Ga₂O₃ and ZnO) were all about 0.4 eV too shallow (34 to 71% of their depth). HSE06's gaps of GaN and AlN are 8% too narrow, and the other hybrids' 5 to 16% too wide. Oxides' gaps may be further off.", "relaxation_energies": "Missed. 20 were too large by 0.17 eV on average (53% of the measured mean), as an offset and not a factor, and the other hybrids' were larger still. In GaN about 0.07 eV of that comes from how the measured ones are defined. Changes within a host were good to 28%, and those over 0.1 eV had the right sign in 96% of pairs. Ten phonon energies were 37% too low, largely as they leave out the ions beyond the cell.", "light": "Missed. All 16 energies were too low, by 0.45 eV on average (17%; DD-r²SCAN's missed by 12% and HISS's by 11%) and by up to 1.3 in ZnO, though changes over 0.2 eV within a host all had the right sign. Ten widths in GaN were within 11% on average, but their order was unreliable.", "cross_sections": "Missed badly. 30 of 44 got a value. The 16 that release under three times their relaxation energy were off by a median factor of 10, and by up to 10⁵. The other 14 were off by a median factor of about 6,000, and by up to 10¹⁰ or more, nearly all too low, as were all 7 at attractive centres.", "barriers": "Missed. The cross-sections' own had a value for only 11, which missed by 0.02 eV on average, or as much as their size. Of the 16 classical barriers on the curves, 8 were under 0.1 eV, and the rest were 0.12 to 2.3 eV. So a high barrier or a small cross-section here doesn't show that the real capture is slow."}, "known_error": "A random sample, of 69 levels of 25 defects, was repeated in HSE06 in a cell about twice as large, at one k-point. In gaps over 2 eV the levels moved by 0.3% of the gap on average, the relaxation energies by 1.5% of their mean and the barriers by 5% of theirs. In narrower gaps those were 1.3%, 7% and 27%, the last mostly in a few cases. Cross-sections typically moved under twofold, but at worst by over 10⁵ (in Ge). By the later, fuller set of those repeats, about one in nine distances between the minima, and one in seven Huang–Rhys factors, moved by 10% or more. Searching 26 crossings in all coordinates changed their barriers by about 20% of their mean, and lowered 5 by over 0.1 eV. In a small cell, VASP's HSE06 repeated 172 sums of the two relaxation energies to 0.3% of their mean in the wider gaps, and to 0.5% in the narrower. In one more it ended in another electronic state, and was 55% higher. A barrier that rests on an extended curve is rough. Searching 61 defects again, with three times the random moves, found a lower state at 7 of their 183 stable charges (4%).", "definitions": "Q is the mass-weighted distance along the straight line from the higher charge's minimum (x = 0) to the lower's (x = 1). A charge's relaxation energy is its energy at the other's structure above its own minimum. Its phonon energy is from the cell's curvature along Q about that minimum, and its Huang–Rhys factor counts the phonons in its relaxation. A barrier on the curves is the least classical energy at which the two states meet, with the carrier at its band's edge. Tunnelling or a crossing off the line can make a real activation energy far lower, and a repulsive centre's field adds to it. Marcus's is (released − λ)²/4λ, for the mean relaxation energy λ, where the two are within twofold. A capture is inverted if it releases more than the final charge's relaxation energy. Light's energies are vertical ones, between the level and that band's edge. They're given where they lie in the gap and both charges keep the carrier on the defect, and don't show that it glows. A width is at half height, for a Gaussian. It takes one vibration along the line for all those in the cell, and so is narrower than they would give wherever soft and stiff ones both take part. A cross-section is for direct capture by many phonons alone, into one final structure, and is the coefficient over √(3kT/m), with the density-of-states mass. It leaves out capture through excited or hydrogen-like states, other vibrations, Auger capture and light, so a real one can be far larger. The carrier is taken to be in its band, though many oxides trap holes by themselves. A host's atom between the sites, with an empty site beside it, has sometimes just swung aside by about 1 Å, with its bonds whole. A small v is a vacancy.", "notes_with_values_in_HSE06_unless_they_name_another_method": ["Some of these results are doubtful; see the notes after them."], "band_gap_eV": {"HSE06": 3.14, "DD-r²SCAN": 3.5, "HISS": 3.68, "r²SCAN": 2.61}, "level_above_valence_band_eV": {"HSE06": 2.8, "DD-r²SCAN": 2.9, "HISS": 3.24, "r²SCAN": 2.29}, "distance_between_the_minima_u½Å": {"HSE06": 0.93, "DD-r²SCAN": 1.18, "HISS": 1.16, "r²SCAN": 1.04}, "longest_move_of_an_atom_Å": {"HSE06": 0.12, "DD-r²SCAN": 0.16, "HISS": 0.16, "r²SCAN": 0.14}, "part_of_each_relaxation_energy_from_ions_beyond_the_cell_eV": 0.09, "states": [{"charge": 1, "net_spin_μB": 0, "structure_in_HSE06": "One S lies 0.80 Å from a 4-fold site of C, with 1 N at 1.58 Å, 3 Si at 2.06 to 2.36 Å and 2 C at 2.58 to 2.59 Å. One N lies 0.87 Å from a 4-fold site of C, with 1 S at 1.58 Å and 2 Si at 1.71 to 1.73 Å. Those two atoms are 1.58 Å apart.", "relaxation_energy_eV": {"HSE06": 0.37, "DD-r²SCAN": 0.57, "HISS": 0.6, "r²SCAN": 0.44}, "phonon_energy_meV": {"HSE06": 52, "DD-r²SCAN": 55, "HISS": 57, "r²SCAN": 52}, "Huang_Rhys_factor": {"HSE06": 6.1, "DD-r²SCAN": 9.6, "HISS": 9.7, "r²SCAN": 7.4}}, {"charge": 0, "net_spin_μB": 1, "structure_in_HSE06": "One S lies 0.83 Å from a 4-fold site of C, with 1 N at 1.59 Å, 3 Si at 2.07 to 2.37 Å and 2 C at 2.56 to 2.59 Å. One N lies 0.83 Å from a 4-fold site of C, with 1 S at 1.59 Å and 2 Si at 1.71 to 1.72 Å. Those two atoms are 1.59 Å apart.", "relaxation_energy_eV": {"HSE06": 0.18, "DD-r²SCAN": 0.28, "HISS": 0.26, "r²SCAN": 0.22}, "phonon_energy_meV": {"HSE06": 35, "DD-r²SCAN": 46, "HISS": 47, "r²SCAN": 40}, "Huang_Rhys_factor": {"HSE06": 3.4, "DD-r²SCAN": 4.9, "HISS": 4.3, "r²SCAN": 4.0}}], "electron_capture": {"reaction": "S_C–N_i(+1) + e⁻ → S_C–N_i(0)", "centre": "attractive", "energy_released_eV": {"HSE06": 0.34, "DD-r²SCAN": 0.6, "HISS": 0.44, "r²SCAN": 0.32}, "barrier_on_the_curves_eV": {"HSE06": 0.05, "DD-r²SCAN": "not found, as the level stops moving", "HISS": 0.08, "r²SCAN": 0.02}, "emitted_light_eV": {"HSE06": 0.16, "DD-r²SCAN": 0.32, "HISS": 0.19, "r²SCAN": 0.1}, "absorbed_light_that_frees_the_carrier_eV": {"HSE06": 0.71, "DD-r²SCAN": 1.17, "HISS": 1.04, "r²SCAN": 0.76}, "doubts_on_the_cross_section": "A value over 1.2e-13 cm² passes what s-wave scattering allows at 300 K, so it only shows that the capture is very fast.", "direct_multiphonon_cross_section_at_300_K_cm²": {"HSE06": 1.9e-13, "HISS": 2.1e-13, "r²SCAN": 3.3e-13}, "its_range_among_the_hybrids_in_decades": 0.0, "in_HSE06": {"coupling_eV_per_u½Å": 0.14, "coupling_taken_at": "S_C–N_i(0)", "Sommerfeld_factor_at_300_K": 9.5, "coefficient_at_300_K_cm³_per_s": 3.7e-06, "cross_section_cm²": {"150 K": 3.7e-13, "450 K": 1.3e-13}, "its_activation_energy_near_300_K_eV": -0.02}}, "hole_capture": {"reaction": "S_C–N_i(0) + h⁺ → S_C–N_i(+1)", "centre": "neutral", "energy_released_eV": {"HSE06": 2.8, "DD-r²SCAN": 2.9, "HISS": 3.24, "r²SCAN": 2.29}, "barrier_rests_on_an_extended_curve_in": "HSE06", "barrier_on_the_curves_eV": {"HSE06": "over 2.5", "DD-r²SCAN": "over 2.5", "HISS": "over 2.5"}, "emitted_light_eV": {"HSE06": 2.43, "DD-r²SCAN": 2.33, "HISS": 2.64, "r²SCAN": 1.85}, "its_width_at_0_K_eV": {"HSE06": 0.42, "DD-r²SCAN": 0.47, "HISS": 0.5, "r²SCAN": 0.43}, "absorbed_light_that_frees_the_carrier_eV": {"HSE06": 2.98, "DD-r²SCAN": 3.18, "HISS": 3.5, "r²SCAN": 2.51}, "doubts_on_the_cross_section": "In HSE06 the capture releases over three times its relaxation energy, where one vibration gives far too little, and other routes usually take over.", "direct_multiphonon_cross_section_at_300_K_cm²": {"HSE06": "under 1e-24", "DD-r²SCAN": "under 1e-24", "HISS": "under 1e-24", "r²SCAN": "under 1e-24"}, "in_HSE06": {"coupling_eV_per_u½Å": 0.014, "coupling_taken_at": "S_C–N_i(+1)", "Sommerfeld_factor_at_300_K": 1.0}}, "agreement_between_methods": {"the_level_lies": {"in the gap's upper half": "HSE06, DD-r²SCAN, HISS and r²SCAN"}, "the_lower_barrier_on_the_curves_is": {"the electron's": "HSE06, HISS and r²SCAN"}, "the_electron's_capture_is": {"inverted": "HSE06, DD-r²SCAN, HISS and r²SCAN"}, "the_hole's_capture_is": {"inverted": "HSE06, DD-r²SCAN, HISS and r²SCAN"}, "range_of_λ_among_the_hybrids_as_percent_of_its_mean": 40}, "atoms_in_HSE06": {"orbital_that_takes_the_carrier": "By Löwdin's projections at x = 0.5 and one k-point, which can make like atoms differ, it has 17% on Si4 (mostly p), 8% on Si3 (mostly p) and 6% on S1 (mostly p), and 20% on the half of the atoms that is furthest from the defect.", "bonds_and_near_distances_that_change_most_Å_from_+1_to_0": ["Si4–S1 2.065 → 2.125", "Si8–C3 1.864 → 1.888", "Si9–C4 1.864 → 1.888", "Si7–C2 1.892 → 1.872", "Si5–C1 1.921 → 1.901", "Si6–C2 1.900 → 1.880"], "columns": "atom | place at x = 0, in Å from the defect's middle | move to x = 1, in Å | moments at x = 0 and 1, in μB | Bader charges likewise", "nearest_atoms": ["N1 | 0.65 -0.37 -0.25 | -0.03 -0.01 0.03 | 0.00 0.00 | -2.15 -2.15", "S1 | -0.65 0.37 0.25 | -0.05 -0.02 0.04 | 0.00 0.04 | -0.36 -0.38", "Si1 | 1.79 -1.03 0.84 | -0.01 0.00 0.01 | 0.00 0.01 | 2.95 2.95", "Si2 | 0.20 -0.12 -1.90 | -0.01 0.01 0.04 | 0.00 0.00 | 2.94 2.95", "Si3 | -0.02 2.15 1.08 | 0.00 -0.01 -0.02 | 0.00 0.04 | 2.85 2.82", "Si4 | -1.89 -1.07 1.08 | -0.10 -0.06 0.04 | 0.00 0.17 | 2.84 2.61", "C1 | -3.22 -0.03 0.30 | -0.01 0.02 -0.02 | 0.00 0.03 | -2.82 -2.85", "Si5 | -3.03 -0.04 -1.61 | 0.00 0.00 0.01 | 0.00 0.01 | 2.83 2.84", "C2 | -1.57 -0.94 2.87 | 0.02 0.01 0.01 | 0.00 0.03 | -2.87 -2.92", "Si6 | -1.53 0.88 3.44 | 0.01 0.00 0.00 | 0.00 0.02 | 2.86 2.85", "Si7 | 0.03 -1.81 3.40 | 0.00 0.01 0.00 | 0.00 0.02 | 2.85 2.85", "Si8 | -3.10 -1.84 3.48 | 0.01 0.00 -0.04 | 0.00 0.06 | 2.86 2.84", "Si9 | -3.07 -3.62 0.90 | 0.01 0.03 0.01 | 0.00 0.06 | 2.86 2.84", "C3 | -3.05 -1.83 5.34 | 0.00 0.00 -0.01 | 0.00 0.01 | -2.87 -2.87", "C4 | -3.03 -5.37 0.27 | -0.01 0.00 0.00 | 0.00 0.01 | -2.86 -2.86"]}, "curves_in_HSE06": {"columns": "x | Q in u½Å | the cell's energy in eV above its own minimum, of S_C–N_i(+1) | of S_C–N_i(0). Brackets mark a point that the curve leaves out, as one charge's electrons are changing their state there or before it, and a dash one that wasn't obtained.", "points": ["-2.97 | -2.77 | 2.603 | –", "-2.19 | -2.04 | 1.403 | (1.653)", "-1.44 | -1.34 | 0.603 | 0.838", "-0.70 | -0.66 | 0.142 | 0.329", "0.00 | 0.00 | 0.000 | 0.094", "0.25 | 0.23 | 0.018 | 0.054", "0.50 | 0.47 | 0.071 | 0.025", "0.75 | 0.70 | 0.158 | 0.007", "1.00 | 0.93 | 0.280 | 0.000", "2.74 | 2.55 | 2.041 | 0.627", "3.49 | 3.25 | 3.256 | 1.413", "4.27 | 3.98 | (4.783) | 2.608"]}, "host_crystal": {"primitive_cell_Å": ["3.0779 0.0000 0.0000", "-1.5390 2.6655 0.0000", "0.0000 0.0000 10.0772"], "supercell_matrix": [[0, 4, 0], [2, -1, -1], [-5, -2, 0]], "nearest_image_Å": 12.3, "means_over_directions_in_r²SCAN": {"optical_permittivity": 6.64, "static_permittivity": 10.0, "mean_longitudinal_optical_phonon_meV": 121}, "masses_of_one_band_and_valley_in_HSE06": {"electron": {"density_of_states": 0.35, "harmonic_mean": 0.34}, "hole": {"density_of_states": 1.6, "harmonic_mean": 0.68}}}, "notes_on_the_results": {"notes_with_values_in_HSE06_unless_they_name_another_method": ["This S_C–N_i(+1) lies 1.42 eV above the lowest that was found at that charge, which lies on the quasi-cubic site of C. The level between the two charges' lowest states, which needs a change of site, is at 4.21 eV from the valence band's edge.", "S_C–N_i(0) has a lower state in which a carrier is spread over the cell, which isn't counted.", "S_C–N_i(0) is never the lowest charge (a negative U), by at least 0.71 eV: +1 and -1 are equal at 3.51 eV from the valence band's edge, though their lowest states and its own aren't all on one kind of site.", "In DD-r²SCAN the level stops moving along the line before it reaches the conduction band. An excited state, which an extended curve may follow, or other motions could still take it there, so this doesn't show that electrons are captured slowly.", "In DD-r²SCAN the carrier moves to other atoms on the way to the conduction band, and the curves follow it. Its first orbital might still reach the band."]}, "run_times": ["HSE06 relaxation and search for lower electronic states in our DFT code, 4 runs (161 atoms): 22 to 35 s each on one H100.", "HSE06 in our DFT code: both charges' relaxations, the points of both curves, and the searches for lower electronic states (161 atoms): 211 s on one H100.", "HSE06 relaxation of the perfect supercell, and band edges in the primitive cell, in our DFT code (160 atoms): 14 s on one H200.", "HSE06 electron–phonon couplings with the band edges in our DFT code (161 atoms): 148 s on one H100.", "DD-r²SCAN in our DFT code: both charges' relaxations, the points of both curves, and the searches for lower electronic states (161 atoms): 272 s on one H100.", "DD-r²SCAN relaxation of the perfect supercell, and band edges in the primitive cell, in our DFT code (160 atoms): 15 s on one H200.", "HISS in our DFT code: both charges' relaxations, the points of both curves, and the searches for lower electronic states (161 atoms): 238 s on one H100.", "HISS relaxation of the perfect supercell, and band edges in the primitive cell, in our DFT code (160 atoms): 38 s on one H200.", "r²SCAN in our DFT code: both charges' relaxations, the points of both curves, and the searches for lower electronic states (161 atoms): 1,720 s on 32 vCPUs (AMD EPYC 9755).", "r²SCAN relaxation of the perfect supercell, and band edges in the primitive cell, in our DFT code (160 atoms): 17 s on 32 vCPUs (AMD EPYC)."]}